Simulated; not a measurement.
{"formula": "InGaAs2", "space_group": "I-42d", "property": "surface energy and band edges", "of": {"face": "(1 1 0)", "termination": "As, with InGa at 0.11 Å beneath it as cut"}, "method": {"name": "r²SCAN+rVV10 on a slab, with HSE06 for the band edges that are marked so", "program": "dft", "known_error": "In our tests on ten faces, ionisation energies were on average 0.4 eV off in HSE06 and 0.8 in r²SCAN, and up to 1.1 and 1.7 too low (MgO), and seven faces' affinities 0.3 and 0.4 eV off on average, and up to 0.9 and 1.2; the surface energy is untested."}, "notes": ["The cut breaks 4.1 Ga–As (2.45 Å) and 4.1 In–As (2.63 Å) bonds per nm², for the two new faces together.", "The slab is bare and stoichiometric. A learned potential (PET-OMat) chose its cut and starting positions, from which r²SCAN+rVV10 relaxed it, with its middle held. A reconstruction may have been missed."], "caution": "The crystal's structure or ground state is in some doubt; see the notes after the results.", "structure": {"cell": {"a": 5.875, "c": 11.654}, "sites": [["In", "4a", 0, 0, 0], ["Ga", "4b", 0, 0, 0.5], ["As", "8d", 0.2757, 0.25, 0.125]], "relaxed_in": "r²SCAN+rVV10", "starting_structure": "a calculated one from the Alexandria database", "slab": {"atoms": 40, "thickness_A": 20.8, "surface_cell": {"a": 7.16, "b": 7.16, "gamma": 109.0}}}, "values": {"surface_energy_J_per_m2": 0.76, "ionisation_energy_eV": 5.11, "electron_affinity_eV": 4.59, "ionisation_energy_hse06_eV": 5.25, "electron_affinity_hse06_eV": 4.38, "gap_at_face_eV": 0.51, "tensile_surface_stress_averaged_over_directions_N_per_m": 0.6, "outer_atoms_move_out_from_slab_middle_A": {"As": 0.24}}, "ground_state": {"method": "r²SCAN+rVV10", "program": "dft", "energy_above_hull_meV_per_atom": 8, "magnetic_order": "none"}, "notes_on_the_results": {"notes": ["The remaining notes are on the crystal's structure and ground state.", "Only estimates put some other structures of this formula higher, so one may still be lower. They rest partly on a stored DFT result in the DFT code's r²SCAN, shifted by a fit to the scale of the DFT code's r²SCAN+rVV10, and partly on a structure that a learned potential relaxed, and DFT didn't.", "At its size, the gap in r²SCAN+rVV10 is typically 20 to 40% too narrow, by our tests, and can be under half the real one."]}, "run_times": {"this_property": ["The learned potential PET-OMat, first guess at the structure, which DFT may not use (8 atoms): 7 s on 4 vCPUs (Intel Xeon).", "The learned potential PET-OMat, screening and relaxations of candidate slabs, 4 runs (at most 128 atoms): from 42 s (1 face) to 5.4 min (13 faces) on 16 vCPUs, summing to 8.1 min.", "r²SCAN+rVV10 relaxation in a fixed cell, 8 runs (cell with vacuum): from 31 s (24 atoms, 16 k-points, 4 steps) to 2.5 min (48 atoms, 8 k-points, 13 steps) on 16 vCPUs (AMD EPYC), summing to 14 min.", "r²SCAN+rVV10 single point, 12 runs: from 15 s (16 atoms, 90 k-points) to 1.8 min (64 atoms, 15 k-points, cell with vacuum) on 16 vCPUs (AMD EPYC), summing to 10 min.", "r²SCAN+rVV10 single point, 3 runs: from 18 s (8 atoms, 144 k-points) to 48 s (16 atoms, 105 k-points) on 4 vCPUs (AMD EPYC), summing to 1.8 min.", "r²SCAN+rVV10 single point with band energies, 4 runs (cell with vacuum): from 2.0 min (40 atoms, 16 k-points, bands at 20 k-points) to 5.7 min (64 atoms, 15 k-points, bands at 18 k-points) on 16 vCPUs (AMD EPYC), summing to 13 min.", "r²SCAN+rVV10 single point with band energies, 2 runs (8 atoms, bands at 1 k-point): 7 s (5×5×5 k-mesh) and 9 s (75 k-points) on 4 vCPUs (AMD EPYC).", "HSE06 single point (8 atoms, 75 k-points): 14 s on 16 vCPUs (AMD EPYC).", "HSE06 single point, 2 runs (cell with vacuum): 6.2 min (24 atoms, 9 k-points) and 69 min (48 atoms, 6 k-points) on 16 vCPUs (AMD EPYC).", "HSE06 single point, 2 runs (48 atoms, 6 k-points, cell with vacuum): 41 to 44 min each on 32 vCPUs (AMD EPYC).", "Together these used 78 vCPU-hours.", "These runs were for 4 cuts of its faces together."]}}